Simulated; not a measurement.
{"formula": "Fr2AgAsS4", "space_group": "P-1", "property": "electric field gradients and quadrupole couplings", "method": {"name": "r²SCAN+rVV10", "program": "dft", "known_error": "In our tests on 74 crystals, 83 quadrupole couplings of various elements lay typically 10% from the measured ones, and within 25% four times in five, though small ones can be far off."}, "notes": ["The gradients are for atoms at rest. Vzz is the tensor's principal value of largest size. A coupling is the size of eQVzz/h, for the isotope's tabulated quadrupole moment Q (Stone, IAEA, INDC(NDS)-0833, 2021). A site's number counts its element's sites in the structure's order.", "We haven't compared a gradient at Fr1 and Fr2 with measurement, so the known error doesn't cover it.", "The values leave out spin–orbit coupling.", "The remaining notes are on the crystal's structure and ground state.", "Nearly all the compounds of Fr from which the hull is built are copies of like elements' compounds, so a missing competing phase is likelier than usual.", "r²SCAN+rVV10 puts Cu's and Ag's filled d levels too high, so such a compound's gap is typically 0.6 to 1.1 eV too narrow, and can close."], "caution": "Some of these results are doubtful; see the notes after them.", "structure": {"cell": {"a": 6.818, "b": 7.262, "c": 11.018, "alpha": 74.45, "beta": 75.81, "gamma": 71.45}, "sites": [["Fr", "2i", 0.2206, 0.2509, 0.0964], ["Fr", "2i", 0.2624, 0.0112, 0.6918], ["Ag", "2i", 0.1345, 0.5809, 0.5797], ["As", "2i", 0.3576, 0.6303, 0.2707], ["S", "2i", 0.2448, 0.8516, 0.3901], ["S", "2i", 0.2385, 0.7467, 0.0933], ["S", "2i", 0.2595, 0.3648, 0.3838], ["S", "2i", 0.2986, 0.4558, 0.772]], "relaxed_in": "r²SCAN+rVV10", "starting_structure": "a guess, made by putting other elements into another crystal's structure, with its cell estimated from like compounds, by learned potentials and a fit to DFT's volumes"}, "values": {"sites": {"Fr1": {"Vzz_1e21_V_per_m2": 23.4, "asymmetry": 0.11}, "Fr2": {"Vzz_1e21_V_per_m2": 18.9, "asymmetry": 0.42}, "Ag": {"Vzz_1e21_V_per_m2": 9.77, "asymmetry": 0.47}, "As": {"Vzz_1e21_V_per_m2": -2.13, "asymmetry": 0.88, "Vzz_axis": "towards a neighbouring S", "isotope": "75As", "quadrupole_coupling_size_MHz": 16.0, "highest_NQR_line_MHz": 8.98}, "S1": {"Vzz_1e21_V_per_m2": 20.8, "asymmetry": 0.35, "isotope": "33S", "quadrupole_coupling_size_MHz": 35.0, "highest_NQR_line_MHz": 17.8}, "S2": {"Vzz_1e21_V_per_m2": 22.5, "asymmetry": 0.06, "isotope": "33S", "quadrupole_coupling_size_MHz": 37.7, "highest_NQR_line_MHz": 18.9}, "S3": {"Vzz_1e21_V_per_m2": 19.7, "asymmetry": 0.16, "isotope": "33S", "quadrupole_coupling_size_MHz": 33.1, "highest_NQR_line_MHz": 16.6}, "S4": {"Vzz_1e21_V_per_m2": 20.3, "asymmetry": 0.26, "isotope": "33S", "quadrupole_coupling_size_MHz": 34.1, "highest_NQR_line_MHz": 17.3}}}, "ground_state": {"method": "r²SCAN+rVV10", "program": "dft", "energy_above_hull_meV_per_atom": 0, "magnetic_order": "none"}, "notes_on_the_results": {"notes": ["By Löwdin's projections, As's p orbital along the axis of Vzz holds 0.91 electrons, and the two across it 0.91 each on average. These counts move charge from anions to cations, so they compare only between sites with like neighbours, and to about 0.03 electron. In our tests an imbalance of under 0.2 electron followed the gradient poorly.", "Where the asymmetry is near 1, Vzz's sign and axis say little."]}, "run_times": {"this_property": ["r²SCAN+rVV10 single point with electric field gradients (16 atoms, 90 k-points): 21 s on 16 vCPUs (AMD EPYC).", "r²SCAN+rVV10 single point (16 atoms, 90 k-points): 64 s on 16 vCPUs (Intel Xeon).", "Together these used 23 vCPU-minutes."]}}